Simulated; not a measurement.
{"formula": "Hf2TiPd2Cu2As4", "space_group": "Pm", "property": "altermagnetism and spin splitting", "method": {"name": "r²SCAN", "program": "dft", "known_error": "Its classing of a given order agreed with a second analysis for all 137 antiferromagnets in our tests, so it is as sure as the calculated order and structure."}, "notes": ["The values leave out spin–orbit coupling."], "caution": "The crystal's structure or ground state is in some doubt; see the notes after the results.", "structure": {"cell": {"a": 6.418, "b": 3.839, "c": 7.577, "beta": 90.95}, "sites": [["Hf", "1a", 0, 0, 0], ["Hf", "1b", 0.0862, 0.5, 0.3581], ["Ti", "1a", 0.5, 0, 0.8687], ["Pd", "1a", 0.3919, 0, 0.2554], ["Pd", "1b", 0.6951, 0.5, 0.1187], ["Cu", "1a", 0.9066, 0, 0.6199], ["Cu", "1b", 0.1552, 0.5, 0.7301], ["As", "1a", 0.3016, 0, 0.5748], ["As", "1a", 0.7882, 0, 0.3209], ["As", "1b", 0.2978, 0.5, 0.0345], ["As", "1b", 0.7739, 0.5, 0.7881]], "relaxed_in": "r²SCAN", "starting_structure": "a calculated one from the Open Quantum Materials Database"}, "values": {"is_altermagnet": false, "largest_spin_moment_within_a_sphere_μB": 0.41}, "ground_state": {"method": "r²SCAN", "program": "dft", "energy_above_hull_meV_per_atom": 68, "magnetic_order": "antiferromagnetic"}, "notes_on_the_results": {"notes": ["In the calculated order, spins are opposed in all of the Ti–Ti pairs at 3.84 Å. The real crystal's pattern can be another.", "It isn't an altermagnet, since a translation takes one spin's atoms to the other's, which makes the two spins' bands the same at every k-point. None of the orders that were searched is one.", "The remaining notes are on the crystal's structure and ground state.", "DFT often gives a metal weak moments that the real one lacks, so this one's may not be real."]}}